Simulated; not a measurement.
{"formula": "Sr2CdBr6", "space_group": "P-3", "property": "spin–orbit splittings at the band edges", "method": {"name": "r²SCAN with spin–orbit coupling", "program": "dft", "known_error": "In our tests on 11 semiconductors with no atom heavier than tellurium, r²SCAN's split-off energies were typically 5% under the measured ones (in Carrier and Wei, arXiv:cond-mat/0403409), while its gaps are usually too narrow, and its spin splittings have had only one test against measurement (Sakano et al., arXiv:1205.3005)."}, "notes": ["The bands, and so the gap, were made self-consistent with spin–orbit coupling, with no atom moved.", "The crystal has an inversion, which with time reversal keeps every level twofold, so no band's spins are split.", "The remaining notes are on the crystal's structure and ground state.", "The gap of a halide in r²SCAN+rVV10 is typically 25 to 35% too narrow, by our tests."], "caution": "The crystal's structure or ground state is in some doubt; see the notes after the results.", "structure": {"cell": {"a": 7.63, "c": 5.111}, "sites": [["Sr", "2d", "1/3", "2/3", 0.24], ["Cd", "1a", 0, 0, 0], ["Br", "6g", 0.0877, 0.3656, 0.7513]], "relaxed_in": "r²SCAN+rVV10", "starting_structure": "a calculated one, made by putting other elements into a structure from the Materials Project or the Crystallography Open Database and relaxing it with the learned potential PET-OMat"}, "values": {"r²SCAN_gap_without_the_coupling_eV": 3.3, "r²SCAN_gap_with_the_coupling_eV": 3.19, "valence_top_at": "Γ", "conduction_bottom_at": "Γ", "valence_spin_splitting_meV": 0, "valence_spin_splitting_coefficient_α_eV_Å": 0, "conduction_spin_splitting_meV": 0, "conduction_spin_splitting_coefficient_α_eV_Å": 0}, "ground_state": {"method": "r²SCAN+rVV10", "program": "dft", "energy_above_hull_meV_per_atom": 38, "magnetic_order": "none"}, "notes_on_the_results": {"notes": ["Without the coupling, the valence edge at Γ has three levels within 248 meV. With it, the second pair of levels there lies 190 meV lower than the first, and the third 645 meV lower. The closest fit to one threefold level has a split-off energy of 517 meV. That doesn't count as a value, since without the coupling another level lies 474 meV lower, and the coupling here may be strong enough to mingle the two.", "Without the coupling, the conduction edge isn't a threefold level that lies clear of the other bands, so it gets no split-off energy.", "The remaining notes are on the crystal's structure and ground state.", "The crystal's relaxation moved far from the starting structure.", "The crystal's strongest bonds, judged by their lengths, formed layers before its relaxation, and now form a three-dimensional network."]}, "run_times": {"this_property": ["r²SCAN single point, 2 runs (9 atoms): 6 s (36 k-points) and 12 s (162 k-points) on 4 vCPUs (Intel Xeon).", "r²SCAN single point with band energies, 2 runs (9 atoms, 36 k-points): 8 s (bands at 22 k-points) and 20 s (bands at 68 k-points) on 4 vCPUs (Intel Xeon).", "r²SCAN+SOC single point with band energies (9 atoms, 36 k-points, with a search for the band edges over many further k-points): 10 s on 16 vCPUs (Intel Xeon).", "Together these used 5.7 vCPU-minutes."]}}